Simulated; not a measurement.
{"formula": "Tm2Ni2In", "space_group": "Cmmm", "property": "Bader charges", "method": {"name": "r²SCAN, with Bader's analysis of the density", "program": "our DFT code", "known_error": "In our tests on ten compounds of lanthanides with 4f in the core, our DFT code's charge on the lanthanide was 0.03 to 0.08 e higher than VASP's, and no other element's differed by more."}, "notes": ["A Bader charge is not an oxidation state: in a salt it's usually smaller, and in an alloy it also counts how the atoms share the space.", "Our own script averages the atoms' charges, and gives any maximum of the density on a bond between two like atoms of a non-metal or metalloid to those atoms.", "Electrons between the atoms, as in an electride, count as an atom's unless the density has a maximum there.", "The remaining notes are on the crystal's structure and ground state.", "Tm is calculated as trivalent, with its 4f electrons held in the core, so their moment and levels are left out. Its PAW file is pslibrary's, regenerated with an added f projector that was set by agreement with VASP."], "caution": "The crystal's structure or ground state is in some doubt; see the notes after the results.", "values": {"mean_charges_e": {"Tm": 1.48, "Ni": -1.06, "In": -0.84}, "mean_basin_volumes_Å3": {"Tm": 16.0, "Ni": 17.7, "In": 29.3}}, "structure": {"cell": {"a": 3.85, "b": 14.049, "c": 3.574}, "sites": [["Tm", "4i", 0, 0.1394, 0], ["Ni", "4j", 0, 0.3011, 0.5], ["In", "2c", 0.5, 0, 0.5]], "relaxed_in": "r²SCAN", "starting_structure": "a calculated one from the Materials Project"}, "ground_state": {"method": "r²SCAN", "program": "our DFT code", "energy_above_hull_meV_per_atom": 0, "magnetic_order_without_4f_moments": "none"}, "notes_on_the_results": {"notes": ["The remaining notes are on the crystal's structure and ground state.", "Learned potentials relaxed some other structures of this formula and put them higher, and DFT didn't calculate them, so one may still be lower."]}, "run_times": {"this_property": ["Our DFT code, r²SCAN single point with Bader charges (5 atoms, 896 k-points): 21 s on 4 vCPUs (AMD EPYC)."]}}